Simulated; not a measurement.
{"fragment": "Cu(iPr-amd)", "formula": "CuC8H17N2", "covered_by": "iPr-amd*, 1 in the cell, or 0.5 a nm²", "abbreviations": {"iPr-amd": "N,N'-diisopropylacetamidinate, C8H17N2"}, "face": "θ-CuAl₂(001)", "about": "Part of a network of reactions for the thermal atomic layer deposition of CuAl2 on itself. The slab was cut from the crystal at rev-vdW-DF2's lattice (a = 6.044, c = 4.870 Å), and is 7.1 Å thick, with its lowest 55% of atoms held and Al outermost. In rev-vdW-DF2 it had the lowest surface energy of 29 endings of 9 low-index faces that aren't polar, each in its smallest cell, at chemical potentials midway between those of the film's equilibria with its two neighbouring solids. In rev-vdW-DF2's tests of this slab with Cl, CO and an adatom, a finer k-mesh than the energies' moved an energy of adsorption by up to 0.07 eV (5.8%), a wider cell (where the site was the same) by 0.02 eV (1.8%), and more held layers by 0.10 eV (8.0%), where the percentages are of those energies' mean size. The film is taken to be this form of the crystal, though it may grow in another, or be amorphous.", "method": "Plane-wave PAW DFT in our DFT code. rev-vdW-DF2 made the structures and vibrations, from starts that learned potentials proposed, and r²SCAN+rVV10, optB88-vdW and RPBE are single points on those structures. optB88-vdW is close kin to rev-vdW-DF2, so their agreement shows little. RPBE has no dispersion, so it binds large fragments too weakly, to the slab and to each other. A star marks what is adsorbed. Energies are electronic, with no zero-point energy unless they say so. PET-MAD ran with D3 dispersion. The slab is Al80Cu30, with its lowest 60 atoms held, in a cell of 1.83 nm² by 25 Å, with a dipole correction. Its k-mesh is 2×2 shifted for structures and 3×3 for energies, which are extrapolated from a Gaussian smearing of 0.2 eV. Each energy had a search for lower electronic states. rev-vdW-DF2's also tested for a magnet, and the other methods have spin only where it found one. In a bond or a structure the slab's atoms are marked (s) and the layer's (l), and z is from the slab's highest atom under the layer alone. Atoms count as bonded within 1.22 times the sum of their covalent radii plus 0.1 Å, and hollows of different stacking aren't told apart. Wavenumbers are with the slab held still, so by the reduced mass the stretch of a bond to one of its atoms is too low, by up to about half where that atom is much the lighter. The layer is held still too, so the stretch of a heavy atom's bond to one of its light atoms can be several times too low. The layer's copies are spectators, and whatever the equation names is added to them. Every structure has that same count, which stay whole on the slab but are arranged anew, and its energy is taken against the layer alone, as its own search arranged it, which needn't be the lowest way. What is added can squeeze the spectators into the rest of a small cell, which can cost more than on a wide face at this coverage. Only a metal atom that is added, bare or in a complex, may bond to spectators, and not if one of its ligands is their like. Any other bond to one counts as another species, and so as another step. Whether such a layer would form, or last at a process's temperature, isn't tested here.", "the_layer_alone_in_rev-vdW-DF2": {"copies_by_their_bonds": {"N to 1 Al (×2)": 1}}, "known_errors": ["Against 9 binding energies of H, O and small molecules on Ru, Rh and Ir, derived from measurements, the mean absolute error was 0.33 eV (29% of the mean size) in rev-vdW-DF2, 0.49 (43%) in r²SCAN+rVV10, 0.33 (29%) in optB88-vdW and 0.29 (25%) in RPBE. In rev-vdW-DF2, all of them were too strong. RPBE's error is mostly that of NH₃ and two alkanes, which it binds too weakly or not at all. In rev-vdW-DF2, 7 differences between them of over 0.2 eV (0.61 on average) were 25% off, and 100% had the right sign. So rev-vdW-DF2 missed our pass mark (0.2 eV and 25%, with differences under 50% off and 85% right in sign). Trends between faces are barely tested. No measured case had a halogen, a precursor or a large ligand, or was on Mo or a compound.", "In all 26 whole reactions that were checked against tabulated enthalpies (of metal halides, carbonyls and RuO₄), all four methods put the way from the gaseous precursor to the film too far uphill, by a mean 1.6 to 1.9 eV a molecule (47% to 57% of the mean size). Their spread doesn't show this error, and how it's shared among the steps is unknown.", "That check is of clean faces. Among spectators only two values were checked, water's binding among O on Ru and CO's barrier to burning among O on Rh (with 0.44 of a layer, against the measured 0.5), and the mean absolute error was 0.18 eV (20% of the mean size) in rev-vdW-DF2, 0.33 (37%) in r²SCAN+rVV10, 0.18 (21%) in optB88-vdW and 0.27 (30%) in RPBE. These are too few for a pass.", "A lower arrangement may exist. A fragment that is no step's reactant has seldom had such a start.", "Of 161 random states and tops on covered faces, a search twice as long from another seed found one lower by over 0.1 eV for 29 (18%), by 1.12 eV at most, and only a higher one for 25. It found one for 1 of the 2 that had none.", "In 14 random cases with no spin in the narrower cells, VASP's r²SCAN+rVV10 gave the saddles' heights over their two ends within 0.008 eV of this program's on average (1.0% of their mean size), and 0.04 eV at worst."], "search": "The learned potential PET-MAD relaxed 56 starts, and then 32 changes to the lowest. The starts brought the free molecule down onto the layer or into a hole in it, or took its poses from the clean face, so a lower form may lie behind a barrier. Some were set aside, as it bonded to a spectator (4 starts). Another learned potential relaxed the lowest again. DFT relaxed 4 of the proposed structures.", "reaction": "Cu(iPr-amd)(g) → Cu(iPr-amd)*", "its_energy_eV": {"covered": {"rev-vdW-DF2": -4.28, "r²SCAN+rVV10": -4.6, "optB88-vdW": -4.45, "RPBE": -2.65, "range": "1.95 eV, 49% of their mean size (0.32 eV without RPBE)", "signs": "agree"}, "clean": {"rev-vdW-DF2": -4.31, "r²SCAN+rVV10": -4.68, "optB88-vdW": -4.43, "RPBE": -2.87}}, "rise_from_the_clean_face_eV": {"rev-vdW-DF2": 0.04, "r²SCAN+rVV10": 0.08, "optB88-vdW": -0.02, "RPBE": 0.22, "range": "0.24 eV, of values near zero (0.10 eV without RPBE)", "signs": "too near zero to tell"}, "entrance": "PET-MAD pressed the molecule through the layer onto the slab and lifted it off in several ways, and DFT relaxed only the highest point of the lowest one or two, with the height of its centre held and springs that keep its bonds from stretching far, which can raise it. A point whose layer then moved by over 0.8 Å is passed over, so the easiest way in may be lower. It lay 3.0 Å from the slab, and at -0.50 eV against the free molecule in rev-vdW-DF2. So no clear barrier over the gas was seen, but the potential may hide one further in. The layer moved by up to 0.4 Å in that relaxation, so a point further in may lie higher.", "in_rev-vdW-DF2": {"bonded": "Cu to 4 Al and 1 Cu; N to 1 Al", "bonded_on_the_clean_face": "Cu to 4 Al and 1 Cu; N to 1 Al", "bonds_to_the_slab_Å": {"Cu1–Cu(s)": [2.32], "Cu1–Al(s)": [2.52, 2.55, 2.58, 2.59], "N18–Al(s)": [1.98]}, "own_bonds_Å": {"C2–C6": 1.52, "Cu1–N7": 1.91, "C6–N7": 1.33, "N7–C8": 1.47, "C8–C10": 1.53, "C8–C14": 1.53, "C6–N18": 1.35, "N18–C19": 1.48, "C19–C21": 1.53, "C19–C25": 1.53}, "bader_charge_e": -1.3, "bader_charges_e": {"Cu1": -0.5, "C2": 0.02, "C6": 1.02, "N7": -1.12, "C8": 0.36, "C10": 0.02, "C14": 0.01, "N18": -1.34, "C19": 0.34, "C21": 0.01, "C25": 0.02}, "work_function_eV": {"the_layer_alone": 3.4, "with_it": 3.01}, "to_the_nearest_spectators_Å": ["H22–H(l) 2.23"], "structure_Å": "Cu1 0.00 0.00 0.91; C2 2.10 -0.44 4.57; H3 1.75 0.42 5.16; H4 3.17 -0.55 4.74; H5 1.60 -1.34 4.97; C6 1.76 -0.26 3.11; N7 0.48 -0.17 2.75; C8 -0.60 -0.34 3.73; H9 -0.21 -0.18 4.75; C10 -1.69 0.71 3.52; H11 -2.17 0.59 2.53; H12 -2.47 0.62 4.29; H13 -1.27 1.73 3.56; C14 -1.17 -1.76 3.65; H15 -0.38 -2.51 3.81; H16 -1.60 -1.94 2.65; H17 -1.96 -1.91 4.40; N18 2.73 -0.21 2.17; C19 4.16 -0.09 2.52; H20 4.64 0.06 1.53; C21 4.82 -1.36 3.05; H22 4.47 -2.22 2.46; H23 4.63 -1.57 4.11; H24 5.91 -1.29 2.91; C25 4.53 1.19 3.29; H26 4.18 1.19 4.34; H27 4.10 2.07 2.78; H28 5.62 1.30 3.30; Cu(s) 0.20 0.04 -1.41; Al(s) 2.45 -0.08 0.22; Al(s) 0.30 -2.26 -0.33; Al(s) 0.18 2.30 -0.26; Al(s) -2.18 -0.08 -0.36; H(l) 5.90 -3.89 2.84"}, "run_times": ["a search for a fragment's layers with the learned potential PET-MAD (245 atoms): 4,345 s on 16 vCPUs (AMD EPYC).", "anneals by molecular dynamics, and relaxations with a learned potential, and not DFT (137 atoms): 123 s on one shared H100.", "relaxations with a learned potential, and not DFT, 2 runs (137 to 165 atoms): 2 to 5 s each on one shared H100.", "rev-vdW-DF2 relaxation of a slab in our DFT code, 10 runs (137 to 165 atoms): 148 to 1,538 s each on 16 vCPUs (AMD EPYC, Intel Xeon).", "rev-vdW-DF2 single point on a slab in our DFT code, with a search for lower electronic states, 6 runs (137 to 165 atoms): 49 to 571 s each on 16 vCPUs (AMD EPYC, Intel Xeon).", "a search for a fragment's poses with the learned potential PET-MAD (138 atoms): 2,123 s on 16 vCPUs (Intel Xeon).", "a search for a fragment's poses among spectators with the learned potential PET-MAD (165 atoms): 2,116 s on 16 vCPUs (Intel Xeon).", "r²SCAN+rVV10 single point on a slab in our DFT code, with a search for lower electronic states, 4 runs (137 to 165 atoms): 268 to 404 s each on 16 vCPUs (AMD EPYC, Intel Xeon).", "optB88-vdW single point on a slab in our DFT code, with a search for lower electronic states, 4 runs (137 to 165 atoms): 130 to 257 s each on 16 vCPUs (AMD EPYC, Intel Xeon).", "RPBE single point on a slab in our DFT code, with a search for lower electronic states, 4 runs (137 to 165 atoms): 98 to 232 s each on 16 vCPUs (AMD EPYC, Intel Xeon).", "rev-vdW-DF2 force constants of an adsorbate by finite differences in our DFT code, 5 runs (165 atoms): 919 to 2,674 s each on 16 vCPUs (AMD EPYC, Intel Xeon).", "rev-vdW-DF2 relaxation with a molecule's height held in our DFT code, with the learned potential PET-MAD choosing the steps, 2 runs (165 atoms): 521 to 1,572 s each on 16 vCPUs (AMD EPYC, Intel Xeon).", "a run of our DFT code that needed more memory (165 atoms): 614 s on 16 vCPUs (AMD EPYC).", "rev-vdW-DF2 single point on a slab in our DFT code, with a search for lower electronic states (165 atoms): 382 s on 32 vCPUs (AMD EPYC)."]}